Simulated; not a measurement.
{"formula": "RbI", "space_group": "Fm-3m", "property": "the elastic constants, and the bulk, shear and Young's moduli, in a hybrid", "method": {"name": "small strains in a hybrid, starting from the crystal as relaxed in r²SCANh", "program": "dft", "run_in": "r²SCANh", "as_run": ["The DFT code strained the relaxed crystal in r²SCANh. Its stresses are corrected for a coarse k-mesh by runs of r²SCAN."], "in_general": "The crystal is strained slightly along each independent direction, in the hybrid that relaxed it and its own magnetic order. Each cell's atoms are relaxed on a coarse k-mesh, and r²SCAN's change of stress on a fine one corrects for that, except in a magnetic or correlated insulator, or where a strain nearly closes r²SCAN's gap. The moduli are Hill's means at 0 K. The DFT code relaxes the crystal and each strained cell's atoms, and gives the stresses. Our own scripts combine them and fit the constants."}, "notes": ["The DFT code strained the relaxed crystal in r²SCANh. Its stresses are corrected for a coarse k-mesh by runs of r²SCAN."], "caution": "Some of these results are doubtful; see the notes after them.", "structure": {"cell": {"a": 7.4}, "sites": [["Rb", "4a", 0, 0, 0], ["I", "4b", 0.5, 0.5, 0.5]], "relaxed_in": "r²SCANh", "starting_structure": "a measured one from the Crystallography Open Database"}, "values": {"bulk_modulus_in_GPa": 11, "shear_modulus_in_GPa": 6, "Young's_modulus_in_GPa": 14}, "notes_on_the_results": {"notes": ["Elastic constants in GPa (atoms relaxed under strains of about 1%): C₁₁ = 27.3, C₁₂ = 2.8, C₄₄ = 3.0.", "A polycrystal, by Hill's mean: bulk modulus 10.9 GPa, shear modulus 5.5 GPa, Young's modulus 14.2 GPa, Poisson's ratio 0.28. The crystal is so anisotropic that the mean is only a rough guide, since Reuss's and Voigt's bounds put the shear modulus between 4.3 and 6.7 GPa.", "Held at the hybrid's lattice and not its own, and with its atoms relaxed, r²SCAN gives a bulk modulus of 11.0 GPa and a shear modulus of 5.5 GPa."]}, "run_times": {"this_calculation": ["r²SCAN relaxation in a fixed cell for the elastic constants, 3 runs (2 atoms, 6×6×6 k-mesh, 1 step): 4 to 13 s each on 4 vCPUs, summing to 29 s.", "r²SCANh relaxation in a fixed cell for the elastic constants, 2 runs (2 atoms, 3×3×3 k-mesh, 1 step): 6 to 7 s each on 16 vCPUs (AMD EPYC).", "r²SCAN single point for the elastic constants, 4 runs (2 atoms): from 2 s (3×3×3 k-mesh) to 4 s (6×6×6 k-mesh) on 4 vCPUs (AMD EPYC), summing to 12 s.", "Together these used 6.2 vCPU-minutes."]}}